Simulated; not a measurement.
{"subject": "Segregation of S in place of Si to the coincidence interface of tetragonal MoSi2(110) with N-terminated WC-type TaN(0001)", "series": ["Guests in place of Si at the coincidence interface of tetragonal MoSi2(110) with N-terminated WC-type TaN(0001), in which the guest changes", "S in place of Si at the interfaces of MoSi2 (C11b), in which the other material or the faces that meet changes"], "method": "Plane-wave PAW r²SCAN, at a cutoff of 510 eV, with no spin–orbit coupling, zero-point energy or entropy. The periodic cell has 141 sites and one guest for every 0.71 nm² of the interface, 9.0 Å from its images. Its size is fixed, and its second interface, whose atoms are held, is 14.3 Å away across the MoSi2. The learned potential PET-MAD proposed forms at the interface from 72 starts. r²SCAN relaxed 7 of those forms, mostly the likeliest to be lowest. The perfect crystal, in a cell of 81 sites, was searched likewise. Throughout, the perfect crystal included, the guest replaces one Si atom. It may prefer another sort of site, which isn't compared here. A guest beside a vacancy wasn't tried, and a large one may lie lower there. Nor was it tried on the sites of the TaN or inside that, where it may lie lower. Relaxations ran to 0.015 eV/Å, looser than the program's default, on 6 k-points with a Gaussian smearing of 0.25 eV. Each energy is a single point on 33 k-points, at a smearing of 0.15 eV, with a search for lower electronic states, extrapolated to no smearing. In those the program solves a few k-points and interpolates to the rest, which isn't its default, and the search's trials take a coarser mesh. The other cells' meshes are about as dense. The other methods are such single points on r²SCAN's lowest structures, scaled to their own volume of MoSi2: PBEsol (480 eV, lengths × 0.9978) and RPBE (480 eV, lengths × 1.0101). Neighbours are an element's atoms up to 1.25 times as far as its nearest. A segregation energy is a form's energy less that of the guest's lowest form in the perfect crystal, so a negative one means that the interface binds it. The perfect crystal's lowest form was also relaxed in r²SCAN in a cell of 432 sites. That changes its lowest energy by -0.15 eV in r²SCAN, -0.11 eV in PBEsol and -0.08 eV in RPBE, and the segregation energies count from there. Whether the guest would dissolve or precipitate isn't tested.", "known_errors": "In our tests on 6 cases at interfaces, twice the area moved the lowest segregation energy by 0.04 eV on average (8% of the mean size, and at most 0.11 eV), and the change in the work of separation by 0.07 eV on average (8% of the mean size, and at most 0.18 eV). Harder searches on other potentials found a form over 0.05 eV lower, in the bulk or at the interface, in none of 20 random cases, and on the faces in 4 of 20. None of those tests had a compound wire or SiO2. In MoSi2 and WSi2 a defect's energy can converge slowly with the cell's size. So a weak binding's sign may differ at a lower coverage. ", "lab_check": "Too few measurements could be compared to pass or fail our segregation energies at interfaces. Against the only one, a loosely measured enthalpy at Al's interface with Al₂O₃, r²SCAN bound the guest too weakly, by 57% of the measured size.", "clean_interface": {"method": "r²SCAN", "surface_cells_of_wire_and_partner": [4, 9], "angle_between_their_shortest_lattice_vectors_deg": 0.1, "wire_strain_percent": 0, "partner_principal_strains_percent": [2.8, 2.5], "wire_thickness_A": 14.3, "partner_thickness_A": 10.6, "wire_atoms_in_a_full_layer": 12, "wire_atoms_added_at_the_interface": 6, "wires_outer_layers": [{"atoms": 6, "spacing_from_the_partners_first_layer_A": 1.35}, {"atoms": 12, "spacing_from_the_partners_first_layer_A": 3.45}], "pairs_across_the_interface": {"Mo-N": {"shortest_A": 2.06, "within_2.7_A": {"pairs_per_nm2": 8.5, "mean_A": 2.26}}, "Mo-Ta": {"shortest_A": 2.85, "within_3.89_A": {"pairs_per_nm2": 7.1, "mean_A": 3.18}}, "Si-N": {"shortest_A": 1.71, "within_2.18_A": {"pairs_per_nm2": 9.9, "mean_A": 1.8}}, "Si-Ta": {"shortest_A": 2.56, "within_3.37_A": {"pairs_per_nm2": 7.1, "mean_A": 2.83}}}, "work_of_separation_J_m2": 3.42, "parted_face": "The faces keep the interface's own arrangement or number of atoms, so they aren't both perfect.", "work_of_adhesion_against_a_perfect_face_J_m2": 2.63, "work_of_parting_one_layer_within_the_wire_J_m2": 4.0, "found_by": "learned potentials' searches over translations and the number of the wire's formula units, with the lowest forms relaxed in r²SCAN. The orientation and termination were chosen, and the interface was kept sharp.", "antisites": "The clean interface already has Si near a site of the crystal's Mo (0.3 Å from the plane). Sites here are named by their atoms in the clean cell. So a guest or vacancy in such an atom's place is really on the other sublattice, and its binding includes that antisite's removal, while the other element in its place restores the crystal's order."}, "in_the_perfect_crystal": [{"form": "in place of Si", "r²SCAN": {"site_without_the_guest": {"neighbours": "9 Si at a mean 2.88 Å and 5 Mo at a mean 2.60 Å", "Voronoi_volume_A3": 13.4}, "guest_to_neighbours_A": {"Mo": [2.54, 2.54, 2.54, 2.54, 2.64], "Si": [2.62, 2.72, 2.72, 2.72, 2.72, 3.22, 3.22, 3.22, 3.22]}, "guest_Voronoi_volume_A3": 13.6, "largest_move_of_the_host_A": 0.09, "guest_Bader_charge_e": -0.89}}], "at_the_interface": [{"form": "in place of Si, 2.0 Å from the plane (the roomiest site)", "such_places_per_nm2": 1.41, "r²SCAN": {"site_without_the_guest": {"neighbours": "4 Si at a mean 2.54 Å and 4 Mo at a mean 2.61 Å", "Voronoi_volume_A3": 16.4}, "guest_to_neighbours_A": {"Mo": [2.52, 2.54, 2.54, 2.71], "Si": [2.59, 2.6, 2.69, 2.78]}, "guest_Voronoi_volume_A3": 17.0, "largest_move_of_the_host_A": 0.15, "guest_Bader_charge_e": -0.84, "segregation_energy_eV": -1.37}}, {"form": "in place of Si, 2.1 Å from the plane", "such_places_per_nm2": 1.41, "r²SCAN": {"site_without_the_guest": {"neighbours": "4 Si at a mean 2.55 Å and 4 Mo at a mean 2.60 Å", "Voronoi_volume_A3": 15.7}, "guest_to_neighbours_A": {"Mo": [2.51, 2.54, 2.59, 2.64], "Si": [2.63, 2.65, 2.68, 2.72, 3.19, 3.23, 3.27]}, "guest_Voronoi_volume_A3": 16.5, "largest_move_of_the_host_A": 0.16, "guest_Bader_charge_e": -0.83, "segregation_energy_eV": -1.26}}, {"form": "in place of Si, 2.0 Å from the plane", "such_places_per_nm2": 1.41, "r²SCAN": {"site_without_the_guest": {"neighbours": "4 Si at a mean 2.63 Å, 5 Mo at a mean 2.65 Å and 3 N at a mean 3.92 Å", "Voronoi_volume_A3": 15.5}, "guest_to_neighbours_A": {"Mo": [2.52, 2.6, 2.61, 2.64, 2.7], "Si": [2.61, 2.64, 2.79, 2.82], "N": [3.39, 4.11, 4.21]}, "guest_Voronoi_volume_A3": 15.9, "largest_move_of_the_host_A": 0.11, "guest_Bader_charge_e": -0.88, "segregation_energy_eV": -1.07}}, {"form": "in place of Si, 2.0 Å from the plane", "such_places_per_nm2": 1.41, "r²SCAN": {"site_without_the_guest": {"neighbours": "5 Mo at a mean 2.59 Å, 4 Si at a mean 2.65 Å and 2 N at a mean 3.77 Å", "Voronoi_volume_A3": 14.6}, "guest_to_neighbours_A": {"Mo": [2.39, 2.49, 2.53, 2.62, 2.72], "Si": [2.53, 2.7, 2.71, 2.91]}, "guest_Voronoi_volume_A3": 14.6, "largest_move_of_the_host_A": 0.11, "guest_Bader_charge_e": -0.91, "segregation_energy_eV": -1.07}}, {"form": "in place of Si, 1.1 Å from the plane", "such_places_per_nm2": 1.41, "r²SCAN": {"site_without_the_guest": {"neighbours": "5 Si at a mean 2.55 Å and 4 Mo at a mean 2.59 Å", "Voronoi_volume_A3": 13.7}, "guest_off_that_site_A": 1.34, "guest_to_neighbours_A": {"Si": [2.18, 2.24], "Mo": [2.48, 2.52], "N": [2.81, 3.13]}, "guest_Voronoi_volume_A3": 16.0, "largest_move_of_the_host_A": 0.36, "guest_Bader_charge_e": -1.3, "segregation_energy_eV": -0.88}}, {"form": "in place of Si, 2.1 Å from the plane", "such_places_per_nm2": 1.41, "r²SCAN": {"site_without_the_guest": {"neighbours": "5 Si at a mean 2.56 Å and 4 Mo at a mean 2.58 Å", "Voronoi_volume_A3": 13.7}, "guest_to_neighbours_A": {"Mo": [2.49, 2.5, 2.52, 2.62], "Si": [2.67, 2.69, 2.69, 2.69, 2.92, 3.18, 3.22, 3.3]}, "guest_Voronoi_volume_A3": 15.8, "largest_move_of_the_host_A": 0.96, "guest_Bader_charge_e": -0.84, "segregation_energy_eV": -0.67}}, {"form": "off its site, 0.2 Å from the plane, with one Si site (the tightest) left empty 1.6 Å away", "such_places_per_nm2": 1.41, "r²SCAN": {"site_without_the_guest": {"neighbours": "3 N at a mean 1.84 Å", "Voronoi_volume_A3": 13.0}, "guest_off_that_site_A": 1.65, "guest_to_neighbours_A": {"N": [1.68], "Si": [2.29, 2.6, 2.64]}, "guest_Voronoi_volume_A3": 15.5, "largest_move_of_the_host_A": 0.3, "guest_Bader_charge_e": -0.2, "segregation_energy_eV": 0.26}}], "lowest_form": {"segregation_energy_eV": {"r²SCAN": -1.37, "PBEsol": -1.25, "RPBE": -1.34}, "agreement": "The methods agree on the sign. In r²SCAN, PBEsol and RPBE the interface binds the guest. They span 0.12 eV, or 9% of the largest."}, "cohesion": {"method": "The cell is parted between its two materials by 13 Å of vacuum, with a dipole correction, and relaxed. The change in the work of separation is the guest's energy on the faces less that in its lowest form at the interface (Rice and Wang's measure), so a positive one strengthens it and a negative one embrittles it. This is ideal brittle parting, with no plasticity, and it matters only as far as the guest gathers there. r²SCAN relaxed 3 of the potential's forms on the faces. The two materials stay joined at the cell's second interface.", "lab_check": "This sort missed its lab check, of the sign of a guest's effect on adhesion. With the guest in the lowest form that counted on either face, r²SCAN (in some cases r²SCAN+rVV10) had the right sign in 12 of 13 cases where it lowers a measured adhesion, and in 6 of 11 where it raises one (3 of 11 before we found values on oxides' faces unsound, and stopped counting them). With the guest kept on the wire's face those were 9 of 13 and 9 of 11. Most of the measurements are loose, and a bare face can be far more reactive than a real one.", "doubts": ["Some of these results are doubtful; see the notes after them."], "with_the_guest_on_the_face_of_the_wire": {"form": "in place of Si, in the outermost plane of the face of MoSi2", "r²SCAN": {"site_without_the_guest": {"neighbours": "3 Mo at a mean 2.46 Å"}, "guest_to_neighbours_A": {"Mo": [2.35, 2.36, 2.57]}, "largest_move_of_the_host_A": 0.15, "guest_Bader_charge_e": -0.85, "change_in_work_function_eV": -0.18, "segregation_energy_eV": -4.42}, "change_in_work_of_separation_eV_per_guest": {"r²SCAN": -3.05, "PBEsol": -2.83, "RPBE": -2.87}, "at_this_coverage": {"r²SCAN": {"J_m2": -0.69, "percent_of_the_clean_work": -20.2}}, "agreement": "The methods agree on the sign. In r²SCAN, PBEsol and RPBE it lowers the work of this parting, which may not be the easiest. They span 0.22 eV, or 7% of the largest."}, "with_the_guest_on_the_face_of_the_other_material": "No form there counted, so there's no value, though that parting may be the easier one.", "notes_on_the_results": {"doubts": ["Relaxed again without the guest, the host of the form on the MoSi2 ends in another form, 0.55 eV below the clean parted cell in r²SCAN. The guest's energies there count from that host. If it takes that form only once the guest has gone, they're too high by as much.", "So its faces are metastable, and the value of a guest that disturbs them is unsure by up to about 0.9 eV."]}}, "structure": {"about": "The lowest form at the interface, relaxed in r²SCAN, in Å, from the guest outwards. The interface is normal to z.", "cell": [[9.035, 0.0, 0.0], [4.496, 7.837, 0.0], [0.503, -0.389, 24.841]], "atoms": "S 0.00 0.00 0.00; Mo -1.00 -0.58 -2.24; Mo 0.12 -2.54 -0.12; Mo -2.17 1.32 -0.08; Si -2.20 -1.36 0.04; Si 2.32 -1.17 -0.18; Si -0.05 2.68 -0.16; Mo 2.30 1.43 -0.17; Si 1.25 0.74 -2.37; Si -1.07 2.01 -2.35; Si 1.25 -1.92 -2.36; Si 2.88 0.17 1.84; N -0.67 0.87 3.37; Si -1.99 1.66 2.44; Si 0.03 -3.07 2.23; Si 1.10 3.39 1.67; N 1.02 -1.96 3.35; Mo 2.70 -2.39 1.89; Si -3.29 0.70 -2.30; Si -1.00 -3.19 -2.34; Mo 3.51 -0.59 -2.33; Mo 1.21 3.34 -2.33; N 2.50 0.74 3.42; Si -2.05 -3.84 -0.10; N -2.09 -1.82 3.41; Si -3.29 -1.90 -2.28; Si -2.17 3.87 0.00; Mo -3.75 -0.98 2.16; Si 4.56 0.18 0.02; Si 0.07 0.04 -4.59; Si 3.48 2.02 -2.32; Ta 0.94 -0.09 4.58; N -3.42 0.83 3.34; N 1.01 3.38 3.38; Ta -2.02 -0.14 4.65; N -2.02 3.26 3.32; Mo -4.41 -2.61 -0.11; Si -2.15 -1.24 -4.60; Mo 0.10 -2.55 -4.58; Mo -2.16 1.35 -4.58; Ta -0.48 2.52 4.65; Si 0.10 2.68 -4.59; Si 2.38 -1.24 -4.59; Si 4.61 2.67 -0.07; Mo 2.35 1.36 -4.58; Ta -0.54 -2.67 4.70; Ta 2.52 2.51 4.60; Ta 2.51 -2.77 4.69; N -0.51 0.77 6.10; Ta 4.04 -0.07 4.68; N 4.05 3.50 3.35; Si -4.43 0.05 -4.59; N -5.06 -1.88 3.48; Ta -3.50 -2.72 4.65; Si -2.18 3.97 -4.58; N 1.00 -1.83 6.10; Si 2.33 3.97 -4.59; N 2.49 0.76 6.08; N -2.03 -1.85 6.14; Si -5.53 -3.21 -2.29; Mo -4.41 -2.55 -4.58; Mo -1.03 -0.60 -6.86; Si 1.22 0.71 -6.84; Mo 5.74 3.32 -2.32; Si 4.62 2.68 -4.58; N 1.01 3.38 6.09; N -3.53 0.77 6.13; Si -1.06 2.00 -6.87; Si 1.21 -1.91 -6.87; N -2.03 3.37 6.10; Ta 1.00 -0.10 7.51; Ta 5.46 2.55 4.64; Si -1.01 -3.19 -6.86; Si -3.27 0.71 -6.87; Mo 1.22 3.32 -6.84; Mo 3.48 -0.59 -6.84; Ta -2.02 -0.10 7.52; Si -3.29 -1.91 -6.85; Si 3.46 2.00 -6.84; Ta -0.51 2.51 7.51; Ta -0.51 -2.71 7.53; N 4.00 3.39 6.10; N -5.03 -1.83 6.13; Ta 2.50 2.51 7.52; Ta 2.51 -2.71 7.53; Ta 4.00 -0.10 7.54; Ta -3.52 -2.71 7.52; N -0.51 0.78 8.92; N 1.01 -1.84 8.93; Si 0.06 0.04 -9.17; N -2.02 -1.84 8.91; N 2.49 0.77 8.96; Si -5.52 -3.19 -6.85; Mo 2.33 1.35 -9.07; Mo 0.10 -2.55 -9.14; Mo -2.16 1.36 -9.14; Si 2.35 -1.24 -9.11; Si 0.09 2.66 -9.11; Mo 5.73 3.32 -6.83; Si -2.13 -1.23 -9.23; N 0.99 3.38 8.91; N -3.52 0.77 8.94; Ta 5.50 2.51 7.53; N -2.03 3.38 8.92; Si -4.42 0.02 -9.11; Si -2.20 3.96 -9.07; Si 2.31 4.00 -9.11; N 4.00 3.39 8.94; Mo -4.41 -2.55 -9.06; N -5.02 -1.84 8.92; Ta 0.98 -0.10 10.39; Si 4.63 2.69 -9.01; Ta -1.99 -0.11 10.35; Ta -0.51 2.54 10.37; Ta -0.50 -2.68 10.35; Ta 2.53 -2.72 10.38; Ta 2.49 2.51 10.44; Ta 4.01 -0.10 10.45; Ta -3.54 -2.72 10.37; Si 1.31 0.76 -11.48; Mo -1.04 -0.60 -11.60; Si 1.20 -1.87 -11.49; Si -1.03 1.97 -11.49; N -0.54 0.75 11.70; Si 3.52 2.04 -11.05; Mo 3.48 -0.67 -11.29; Mo 1.15 3.36 -11.29; N 0.96 -1.85 11.70; N 2.39 0.71 11.66; N -2.01 -1.84 11.65; Ta 5.51 2.51 10.43; Si -3.46 0.76 -11.54; Si -1.06 -3.38 -11.54; N -3.39 0.69 11.59; N 0.97 3.39 11.57; Si -3.23 -1.86 -11.55; N -2.04 3.37 11.57; N 3.99 3.54 11.58; N -5.03 -1.86 11.58; Si -5.57 -3.22 -11.14; Mo 5.77 3.35 -11.32"}, "run_times": ["relaxations with the learned potential PET-MAD, which propose the guest's sites, 3 runs (81 to 141 atoms): 40 to 332 s each on 16 vCPUs (AMD EPYC, Intel Xeon).", "r²SCAN relaxation, 18 runs (81 to 141 atoms): 43 to 4,097 s each on 8 vCPUs (AMD EPYC, Intel Xeon).", "r²SCAN single point, with a search for lower electronic states, in the DFT code, 4 runs (81 atoms): 231 to 467 s each on 8 vCPUs (AMD EPYC).", "PBEsol stresses of the perfect crystal, for its lattice, in the DFT code (3 atoms): 20 s on 16 vCPUs (AMD EPYC).", "PBEsol single point, with a search for lower electronic states, in the DFT code, 4 runs (81 atoms): 78 to 196 s each on 8 vCPUs (AMD EPYC).", "RPBE stresses of the perfect crystal, for its lattice, in the DFT code (3 atoms): 19 s on 16 vCPUs (AMD EPYC).", "RPBE single point, with a search for lower electronic states, in the DFT code, 4 runs (81 atoms): 99 to 208 s each on 8 vCPUs (AMD EPYC).", "r²SCAN single point, with a search for lower electronic states, in the DFT code, 2 runs (141 atoms): 48 to 127 s each on one H200.", "r²SCAN single point, with a search for lower electronic states, in the DFT code, 9 runs (141 atoms): 641 to 2,041 s each on 16 vCPUs (AMD EPYC, Intel Xeon).", "PBEsol single point, with a search for lower electronic states, in the DFT code, 3 runs (141 atoms): 293 to 1,054 s each on 16 vCPUs (AMD EPYC, Intel Xeon).", "PBEsol single point, with a search for lower electronic states, in the DFT code, 2 runs (141 atoms): 24 to 34 s each on one H200.", "RPBE single point, with a search for lower electronic states, in the DFT code, 3 runs (141 atoms): 375 to 689 s each on 16 vCPUs (AMD EPYC, Intel Xeon).", "RPBE single point, with a search for lower electronic states, in the DFT code, 2 runs (141 atoms): 24 to 45 s each on one H200.", "r²SCAN single point, with a search for lower electronic states, in the DFT code (141 atoms): 2,067 s on 32 vCPUs (AMD EPYC 9755).", "PBEsol single point, with a search for lower electronic states, in the DFT code, in which at least one calculation stopped for want of memory: 160 s on 16 vCPUs (Intel Xeon).", "PBEsol single point, with a search for lower electronic states, in the DFT code (141 atoms): 382 s on 32 vCPUs (Intel Xeon).", "RPBE single point, with a search for lower electronic states, in the DFT code, in which at least one calculation stopped for want of memory: 129 s on 16 vCPUs (AMD EPYC).", "RPBE single point, with a search for lower electronic states, in the DFT code (141 atoms): 542 s on 32 vCPUs (Intel Xeon).", "rev-vdW-DF2 stresses of the perfect crystal, for its lattice, in the DFT code (3 atoms): 36 s on 16 vCPUs (Intel Xeon).", "rev-vdW-DF2 single point, with a search for lower electronic states, in the DFT code, 2 runs (81 atoms): 99 to 112 s each on 8 vCPUs (AMD EPYC).", "r²SCAN relaxation (432 atoms): 24 s on one H100.", "r²SCAN single point, with a search for lower electronic states, in the DFT code, 2 runs (432 atoms): 57 to 69 s each on one H100.", "PBEsol single point, with a search for lower electronic states, in the DFT code, 2 runs (432 atoms): 21 to 35 s each on one H100.", "RPBE single point, with a search for lower electronic states, in the DFT code, 2 runs (432 atoms): 19 to 32 s each on one H100.", "rev-vdW-DF2 single point, with a search for lower electronic states, in the DFT code, 2 runs (432 atoms): 23 to 34 s each on one H100."]}